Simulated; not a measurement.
{"formula": "Zr6C5", "space_group": "C2/c", "property": "electric field gradients and quadrupole couplings", "method": {"name": "r²SCAN", "program": "dft", "known_error": "In our tests on 74 crystals, 83 quadrupole couplings of various elements lay typically 10% from the measured ones, and within 25% four times in five, though small ones can be far off."}, "notes": ["The gradients are for atoms at rest. Vzz is the tensor's principal value of largest size. A coupling is the size of eQVzz/h, for the isotope's tabulated quadrupole moment Q (Stone, IAEA, INDC(NDS)-0833, 2021). A site's number counts its element's sites in the structure's order."], "values": {"sites": {"Zr1": {"Vzz_1e21_V_per_m2": 8.01, "asymmetry": 0.04, "Vzz_axis": "towards a neighbouring C", "isotope": "91Zr", "quadrupole_coupling_size_MHz": 34.1, "highest_NQR_line_MHz": 10.2}, "Zr2": {"Vzz_1e21_V_per_m2": 7.7, "asymmetry": 0.07, "Vzz_axis": "towards a neighbouring C", "isotope": "91Zr", "quadrupole_coupling_size_MHz": 32.8, "highest_NQR_line_MHz": 9.82}, "Zr3": {"Vzz_1e21_V_per_m2": 7.68, "asymmetry": 0.08, "Vzz_axis": "towards a neighbouring C", "isotope": "91Zr", "quadrupole_coupling_size_MHz": 32.7, "highest_NQR_line_MHz": 9.8}, "C1": {"Vzz_1e21_V_per_m2": -1.04, "asymmetry": 0.56}, "C2": {"Vzz_1e21_V_per_m2": -0.36, "asymmetry": 0.45}, "C3": {"Vzz_1e21_V_per_m2": -0.35, "asymmetry": 0.76}, "C4": {"Vzz_1e21_V_per_m2": 0.66, "asymmetry": 0.4}}}, "structure": {"cell": {"a": 5.778, "b": 10.017, "c": 11.072, "beta": 100.09}, "sites": [["Zr", "8f", 0.1092, 0.0838, 0.123], ["Zr", "8f", 0.1303, 0.4092, 0.1187], ["Zr", "8f", 0.1319, 0.2417, 0.6232], ["C", "4c", 0.25, 0.25, 0], ["C", "4e", 0, 0.2501, 0.25], ["C", "4e", 0, 0.9168, 0.25], ["C", "8f", 0.2474, 0.0841, 0.5001]], "relaxed_in": "r²SCAN", "starting_structure": "a calculated one from the Open Quantum Materials Database"}, "ground_state": {"method": "r²SCAN", "program": "dft", "energy_above_hull_meV_per_atom": 0, "magnetic_order": "none"}, "notes_on_the_results": {"notes": ["At C1, C2, C3 and C4, a coarser mesh of k-points may change the gradient by up to a quarter, or by 0.04 × 10²¹ V/m² where it is small."]}, "run_times": {"this_property": ["r²SCAN single point with electric field gradients, 2 runs (22 atoms): 16 s (300 k-points) and 29 s (675 k-points) on 16 vCPUs (AMD EPYC)."]}}